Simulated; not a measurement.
{"series": "the reactions of one bond (at Si127–O239, one of the stack's own Si–O bonds) in a stack of SiO₂ on Si(001), by the reagent", "what_changes": "the reagent", "about": "These values are gathered from the members' own records, and the series may have further members that aren't given here. A pair of members is compared in the methods that have both. The methods disagree on it if two put it in opposite orders, each by more than any stated margin, and it's otherwise too close to tell if one is within that margin. Signs are counted likewise. A percentage is null where the mean size is within the margin. Agreement between methods doesn't show that they're right.", "quantities": [{"quantity": "the barrier from the start, in eV", "methods_and_checks": ["Plane-wave PAW DFT, with waves that fade out about a cutoff of 510 eV and end at 561, the one k-point (¼, ¼, ¼) and 0.01 eV of Gaussian smearing. A learned potential proposed each route, and r²SCAN and HSE06 each relaxed its ends and its elastic band, unless a member's note says otherwise. The other hybrids are single points on HSE06's path, and the other functionals on r²SCAN's. Each member has its own lowest route, so the partner atoms can differ, as well as what the series changes. A route has a start and an end. Each is this route's own local minimum, with the reactants or the products side by side, and their lowest form can lie well under it. Against 10 measured activation energies of H₂'s reaction with dangling bonds and of the H's loss, with zero-point terms, HSE06 was 0.35 eV off on average (16% of their size). That missed our marks, but beat predicting no change between like cases. The others' mean misses were: HISS 0.36 eV (17%), r²SCAN 0.39 eV (18%). At the Si and Ge of a channel, its barriers counted from H₂ in the gas were on average 0.33 eV too low (21%), and its energies to free an H atom 0.48 eV too high (18%). Some of the measured barriers count from H₂ dissolved in the oxide, which could move that first error by 0.1 eV (6%) either way. Those are all in Si, SiGe, SiC or SiO₂, and no other material's, passivant's or step's energy was checked."], "members": [{"member": "H₂", "note": "The step is Si–O + H₂ → Si–H + H–O.", "HSE06": 2.06, "HISS": 2.25, "r²SCAN": 2.1, "r²SCAN+rVV10": 2.09, "RPBE": 1.96}, {"member": "H₂O", "note": "The step is Si–O + H₂O → Si–OH + H–O.", "HSE06": 1.51, "HISS": 1.66, "r²SCAN": 1.5, "r²SCAN+rVV10": 1.49, "RPBE": 1.37}], "agreement": {"margin": 0.05, "all methods": {"on_each_member's_sign": {"agree": 2, "disagree": 0}, "on_each_pair's_order": {"agree": 1, "disagree": 0}}, "HISS against HSE06": {"on_each_member's_sign": {"agree": 2, "disagree": 0}, "on_each_pair's_order": {"agree": 1, "disagree": 0}, "mean_difference": 0.17, "mean_absolute_difference_as_percent_of_the_mean_size": 9.5, "mean_absolute_difference_in_changes_between_members_as_percent_of_their_mean_size": 7.3}, "r²SCAN against HSE06": {"on_each_member's_sign": {"agree": 2, "disagree": 0}, "on_each_pair's_order": {"agree": 1, "disagree": 0}, "mean_difference": 0.015, "mean_absolute_difference_as_percent_of_the_mean_size": 1.4, "mean_absolute_difference_in_changes_between_members_as_percent_of_their_mean_size": 9.1}, "r²SCAN+rVV10 against HSE06": {"on_each_member's_sign": {"agree": 2, "disagree": 0}, "on_each_pair's_order": {"agree": 1, "disagree": 0}, "mean_difference": 0.005, "mean_absolute_difference_as_percent_of_the_mean_size": 1.4, "mean_absolute_difference_in_changes_between_members_as_percent_of_their_mean_size": 9.1}, "RPBE against HSE06": {"on_each_member's_sign": {"agree": 2, "disagree": 0}, "on_each_pair's_order": {"agree": 1, "disagree": 0}, "mean_difference": -0.12, "mean_absolute_difference_as_percent_of_the_mean_size": 6.7, "mean_absolute_difference_in_changes_between_members_as_percent_of_their_mean_size": 7.3}}}, {"quantity": "the reverse barrier, in eV", "methods_and_checks": ["Plane-wave PAW DFT, with waves that fade out about a cutoff of 510 eV and end at 561, the one k-point (¼, ¼, ¼) and 0.01 eV of Gaussian smearing. A learned potential proposed each route, and r²SCAN and HSE06 each relaxed its ends and its elastic band, unless a member's note says otherwise. The other hybrids are single points on HSE06's path, and the other functionals on r²SCAN's. Each member has its own lowest route, so the partner atoms can differ, as well as what the series changes. A route has a start and an end. Each is this route's own local minimum, with the reactants or the products side by side, and their lowest form can lie well under it. Against 10 measured activation energies of H₂'s reaction with dangling bonds and of the H's loss, with zero-point terms, HSE06 was 0.35 eV off on average (16% of their size). That missed our marks, but beat predicting no change between like cases. The others' mean misses were: HISS 0.36 eV (17%), r²SCAN 0.39 eV (18%). At the Si and Ge of a channel, its barriers counted from H₂ in the gas were on average 0.33 eV too low (21%), and its energies to free an H atom 0.48 eV too high (18%). Some of the measured barriers count from H₂ dissolved in the oxide, which could move that first error by 0.1 eV (6%) either way. Those are all in Si, SiGe, SiC or SiO₂, and no other material's, passivant's or step's energy was checked."], "members": [{"member": "H₂", "note": "The step is Si–O + H₂ → Si–H + H–O.", "HSE06": 1.09, "HISS": 1.21, "r²SCAN": 1.09, "r²SCAN+rVV10": 1.1, "RPBE": 0.99}, {"member": "H₂O", "note": "The step is Si–O + H₂O → Si–OH + H–O.", "HSE06": 0.71, "HISS": 0.8, "r²SCAN": 0.75, "r²SCAN+rVV10": 0.76, "RPBE": 0.6}], "agreement": {"margin": 0.05, "all methods": {"on_each_member's_sign": {"agree": 2, "disagree": 0}, "on_each_pair's_order": {"agree": 1, "disagree": 0}}, "HISS against HSE06": {"on_each_member's_sign": {"agree": 2, "disagree": 0}, "on_each_pair's_order": {"agree": 1, "disagree": 0}, "mean_difference": 0.105, "mean_absolute_difference_as_percent_of_the_mean_size": 11.7, "mean_absolute_difference_in_changes_between_members_as_percent_of_their_mean_size": 7.9}, "r²SCAN against HSE06": {"on_each_member's_sign": {"agree": 2, "disagree": 0}, "on_each_pair's_order": {"agree": 1, "disagree": 0}, "mean_difference": 0.02, "mean_absolute_difference_as_percent_of_the_mean_size": 2.2, "mean_absolute_difference_in_changes_between_members_as_percent_of_their_mean_size": 10.5}, "r²SCAN+rVV10 against HSE06": {"on_each_member's_sign": {"agree": 2, "disagree": 0}, "on_each_pair's_order": {"agree": 1, "disagree": 0}, "mean_difference": 0.03, "mean_absolute_difference_as_percent_of_the_mean_size": 3.3, "mean_absolute_difference_in_changes_between_members_as_percent_of_their_mean_size": 10.5}, "RPBE against HSE06": {"on_each_member's_sign": {"agree": 2, "disagree": 0}, "on_each_pair's_order": {"agree": 1, "disagree": 0}, "mean_difference": -0.105, "mean_absolute_difference_as_percent_of_the_mean_size": 11.7, "mean_absolute_difference_in_changes_between_members_as_percent_of_their_mean_size": 2.6}}}, {"quantity": "the reaction energy, in eV", "methods_and_checks": ["Plane-wave PAW DFT, with waves that fade out about a cutoff of 510 eV and end at 561, the one k-point (¼, ¼, ¼) and 0.01 eV of Gaussian smearing. A learned potential proposed each route, and r²SCAN and HSE06 each relaxed its ends and its elastic band, unless a member's note says otherwise. The other hybrids are single points on HSE06's path, and the other functionals on r²SCAN's. Each member has its own lowest route, so the partner atoms can differ, as well as what the series changes. A route has a start and an end. Each is this route's own local minimum, with the reactants or the products side by side, and their lowest form can lie well under it. Against 10 measured activation energies of H₂'s reaction with dangling bonds and of the H's loss, with zero-point terms, HSE06 was 0.35 eV off on average (16% of their size). That missed our marks, but beat predicting no change between like cases. The others' mean misses were: HISS 0.36 eV (17%), r²SCAN 0.39 eV (18%). At the Si and Ge of a channel, its barriers counted from H₂ in the gas were on average 0.33 eV too low (21%), and its energies to free an H atom 0.48 eV too high (18%). Some of the measured barriers count from H₂ dissolved in the oxide, which could move that first error by 0.1 eV (6%) either way. Those are all in Si, SiGe, SiC or SiO₂, and no other material's, passivant's or step's energy was checked."], "members": [{"member": "H₂", "note": "The step is Si–O + H₂ → Si–H + H–O.", "HSE06": 0.97, "HISS": 1.04, "r²SCAN": 1.01, "r²SCAN+rVV10": 0.99, "RPBE": 0.98}, {"member": "H₂O", "note": "The step is Si–O + H₂O → Si–OH + H–O.", "HSE06": 0.8, "HISS": 0.86, "r²SCAN": 0.75, "r²SCAN+rVV10": 0.73, "RPBE": 0.77}], "agreement": {"margin": 0.05, "all methods": {"on_each_member's_sign": {"agree": 2, "disagree": 0}, "on_each_pair's_order": {"agree": 1, "disagree": 0}}, "HISS against HSE06": {"on_each_member's_sign": {"agree": 2, "disagree": 0}, "on_each_pair's_order": {"agree": 1, "disagree": 0}, "mean_difference": 0.065, "mean_absolute_difference_as_percent_of_the_mean_size": 7.3, "mean_absolute_difference_in_changes_between_members_as_percent_of_their_mean_size": 5.9}, "r²SCAN against HSE06": {"on_each_member's_sign": {"agree": 2, "disagree": 0}, "on_each_pair's_order": {"agree": 1, "disagree": 0}, "mean_difference": -0.005, "mean_absolute_difference_as_percent_of_the_mean_size": 5.1, "mean_absolute_difference_in_changes_between_members_as_percent_of_their_mean_size": 52.9}, "r²SCAN+rVV10 against HSE06": {"on_each_member's_sign": {"agree": 2, "disagree": 0}, "on_each_pair's_order": {"agree": 1, "disagree": 0}, "mean_difference": -0.025, "mean_absolute_difference_as_percent_of_the_mean_size": 5.1, "mean_absolute_difference_in_changes_between_members_as_percent_of_their_mean_size": 52.9}, "RPBE against HSE06": {"on_each_member's_sign": {"agree": 2, "disagree": 0}, "on_each_pair's_order": {"agree": 1, "disagree": 0}, "mean_difference": -0.01, "mean_absolute_difference_as_percent_of_the_mean_size": 2.3, "mean_absolute_difference_in_changes_between_members_as_percent_of_their_mean_size": 23.5}}}, {"quantity": "the top's height over the separated reactants, with the site neutral, any molecule in the gas and any carrier at the band edge of Si, in eV", "methods_and_checks": ["Plane-wave PAW DFT, with waves that fade out about a cutoff of 510 eV and end at 561, the one k-point (¼, ¼, ¼) and 0.01 eV of Gaussian smearing. A learned potential proposed each route, and r²SCAN and HSE06 each relaxed its ends and its elastic band, unless a member's note says otherwise. The other hybrids are single points on HSE06's path, and the other functionals on r²SCAN's. Each member has its own lowest route, so the partner atoms can differ, as well as what the series changes. A route has a start and an end. Each is this route's own local minimum, with the reactants or the products side by side, and their lowest form can lie well under it. Against 10 measured activation energies of H₂'s reaction with dangling bonds and of the H's loss, with zero-point terms, HSE06 was 0.35 eV off on average (16% of their size). That missed our marks, but beat predicting no change between like cases. The others' mean misses were: HISS 0.36 eV (17%), r²SCAN 0.39 eV (18%). At the Si and Ge of a channel, its barriers counted from H₂ in the gas were on average 0.33 eV too low (21%), and its energies to free an H atom 0.48 eV too high (18%). Some of the measured barriers count from H₂ dissolved in the oxide, which could move that first error by 0.1 eV (6%) either way. Those are all in Si, SiGe, SiC or SiO₂, and no other material's, passivant's or step's energy was checked."], "members": [{"member": "H₂", "note": "The step is Si–O + H₂ → Si–H + H–O.", "HSE06": 2.22, "HISS": 2.36, "r²SCAN": 2.21, "r²SCAN+rVV10": 2.1, "RPBE": 2.37}, {"member": "H₂O", "note": "The step is Si–O + H₂O → Si–OH + H–O.", "HSE06": 1.46, "HISS": 1.54, "r²SCAN": 1.25, "r²SCAN+rVV10": 1.03, "RPBE": 1.77}], "agreement": {"margin": 0.05, "all methods": {"on_each_member's_sign": {"agree": 2, "disagree": 0}, "on_each_pair's_order": {"agree": 1, "disagree": 0}}, "HISS against HSE06": {"on_each_member's_sign": {"agree": 2, "disagree": 0}, "on_each_pair's_order": {"agree": 1, "disagree": 0}, "mean_difference": 0.11, "mean_absolute_difference_as_percent_of_the_mean_size": 6.0, "mean_absolute_difference_in_changes_between_members_as_percent_of_their_mean_size": 7.9}, "r²SCAN against HSE06": {"on_each_member's_sign": {"agree": 2, "disagree": 0}, "on_each_pair's_order": {"agree": 1, "disagree": 0}, "mean_difference": -0.11, "mean_absolute_difference_as_percent_of_the_mean_size": 6.0, "mean_absolute_difference_in_changes_between_members_as_percent_of_their_mean_size": 26.3}, "r²SCAN+rVV10 against HSE06": {"on_each_member's_sign": {"agree": 2, "disagree": 0}, "on_each_pair's_order": {"agree": 1, "disagree": 0}, "mean_difference": -0.275, "mean_absolute_difference_as_percent_of_the_mean_size": 14.9, "mean_absolute_difference_in_changes_between_members_as_percent_of_their_mean_size": 40.8}, "RPBE against HSE06": {"on_each_member's_sign": {"agree": 2, "disagree": 0}, "on_each_pair's_order": {"agree": 1, "disagree": 0}, "mean_difference": 0.23, "mean_absolute_difference_as_percent_of_the_mean_size": 12.5, "mean_absolute_difference_in_changes_between_members_as_percent_of_their_mean_size": 21.1}}}]}